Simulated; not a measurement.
{"formula": "NaAlSiO4", "space_group": "Pca2_1", "property": "point defect", "of": {"defect": "O vacancy", "site": ["O", "4a", 0.2444, 0.3517, 0.3979]}, "method": {"name": "DD-RSH-CAM supercell at one k-point, with the atoms held where r²SCAN left them after a search in PBEsol, and corrected for its size", "program": "VASP 6.6.1, with our DFT code for the band gap and the permittivities, and pydefect 0.10.1 for the correction", "known_error": "Seven anion vacancies' levels were 0.2 eV from measured ones on average."}, "notes": ["Only the nearest neighbours are listed, so longer bonds may be left out.", "In our tests on nine oxides of Zn, Cd or main-group metals, DD-RSH-CAM's gap was always wider than the measured one, by 0.7 eV on average. So this gap may be too wide, and levels may lie nearer one edge or both than is given.", "The remaining notes are on the crystal's structure and ground state.", "The gap in r²SCAN is typically 20 to 30% too narrow, by our tests."], "caution": "Some of these results are doubtful; see the notes after them.", "structure": {"cell": {"a": 10.259, "b": 5.16, "c": 13.999}, "sites": [["Na", "4a", 0.0243, 0.0487, 0], ["Na", "4a", 0.2123, 0.5582, 0.2476], ["Al", "4a", 0.0274, 0.9404, 0.7491], ["Al", "4a", 0.2203, 0.5472, -0.003], ["Si", "4a", 0.0312, 0.4412, 0.6224], ["Si", "4a", 0.2225, 0.0468, 0.3741], ["O", "4a", 0.0024, 0.856, 0.1515], ["O", "4a", -0.0075, 0.6241, 0.7124], ["O", "4a", 0.0575, 0.4882, 0.0296], ["O", "4a", 0.0708, 0.9875, 0.3482], ["O", "4a", 0.1837, 0.483, 0.5975], ["O", "4a", 0.1908, 0.9628, 0.7825], ["O", "4a", 0.2632, 0.8754, 0.4667], ["O", "4a", 0.2444, 0.3517, 0.3979]], "relaxed_in": "r²SCAN", "starting_structure": "a measured one from the Crystallography Open Database"}, "values": {"host_band_gap_eV": 9.68, "stable_charges": [2, 0], "further_charges_may_be_stable": true, "transition_levels": [{"charges": "+2/0", "above_valence_band_eV": 4.89, "below_conduction_band_eV": 4.79}]}, "ground_state": {"method": "r²SCAN", "program": "our DFT code", "energy_above_hull_meV_per_atom": 0, "magnetic_order": "none"}, "notes_on_the_results": {"notes": ["Charges from +2 to 0 were calculated, in a supercell of 112 atoms whose images lie 10.3 Å apart. There, at one mean-value k-point, away from Γ, VASP relaxed ten defect structures with PBEsol, and then, with r²SCAN, the best at each charge that the defect held. A relaxation stops, often at its first step in the second functional, once it is predicted to gain under 4 meV more in the first or 8 meV in the second, and that gain is counted. One that runs out of steps may have up to 50 meV left. The size correction (after Kumagai and Oba) uses a static permittivity of 4.6 to 5.6 by axis. Of three sites it is on the one that is lowest at a charge of +2, by 0.86 and 0.89 eV in PBEsol. Its other charges were started only there, and on another site its levels may differ. Of the eight sites that O has, only three were calculated.", "VASP then ran DD-RSH-CAM on three of the defect's structures and on the perfect cell, with the atoms held. Those are the states that were stable in r²SCAN or might become so, and the hybrid hasn't tested any other charge. The valence-band top is the perfect cell's highest level, moved by r²SCAN's step from its k-point to the true top, and the gap of 9.7 eV is DD-RSH-CAM's by our DFT code. DD-RSH-CAM's share of exact exchange falls from 100% at short range to 43% at long range, which is the inverse of the crystal's electronic permittivity, and is half way between at 0.4 Å.", "As the Fermi level rises through the gap, the defect's charge goes from +2 to 0. (+2/0) lies 4.89 eV above the valence-band top and 4.79 eV below the conduction-band bottom. It takes more than one electron at once (negative U), and there the charge +1 lies 0.41 eV higher. No negative state was found to be stable in the gap.", "Counting from the valence-band top, the study from r²SCAN's energies, in HSE06's gap of 6.5 eV, has (+2/0) at 2.64 eV. That puts (+2/0) 3.88 eV below HSE06's conduction-band bottom.", "At a charge of +2, one Al atom nearby moves 1.3 Å away from the site, and then has 4 O at 1.71 to 2.00 Å. At a charge of 0, its nearest Si (at first 1.62 Å away) moves about 0.25 Å inwards, and its nearest Al (at first 1.75 Å away) moves about 0.2 Å inwards.", "At a charge of 0, DD-RSH-CAM leaves a force of 1.2 eV/Å, net of any in the perfect cell, on an atom, so that state might gain up to some tenths of an eV by relaxing.", "No run was made at a negative charge, since the search stops where PBEsol shows no level of the defect's own for more electrons, so such a state isn't ruled out."]}, "run_times": {"this_property": ["Our DFT code, r²SCAN DFPT permittivity and Born charges with their ground state (56 atoms, 16 k-points, further k-points of its own for the field's response): 72 s on 16 vCPUs (Intel Xeon).", "Our DFT code, RPA@r²SCAN dielectric matrix at one q-point with its ground state (56 atoms, 2 k-points, 3,091 empty bands, 100 eV screening cutoff): 10 min on 16 vCPUs (Intel Xeon).", "Our DFT code, DD-RSH-CAM single point (56 atoms, 8 k-points): 3.1 min on 32 vCPUs (Intel Xeon).", "Our DFT code, r²SCAN single point (56 atoms, 16 k-points): 35 s on 4 vCPUs (AMD EPYC).", "Our DFT code, HSE06 single point (56 atoms, 8 k-points): 2.1 min on 32 vCPUs (AMD EPYC).", "Our DFT code, r²SCAN single point with band energies (56 atoms, 32 k-points, bands at 4 k-points): 24 s on 16 vCPUs (AMD EPYC).", "Our DFT code, r²SCAN DFPT Γ-point phonons, permittivity and Born charges with their ground state (56 atoms, 16 k-points, further k-points of its own for the field's response): 3.6 min on 16 vCPUs (AMD EPYC).", "pydefect, finite-size charge corrections, 10 runs: 2 to 6 s each on 4 vCPUs, summing to 34 s.", "Its runs, timed or not, include those on the perfect crystal, and the semilocal search for the defect's structures."]}}